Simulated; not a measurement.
{"material": "amorphous Ti₈₃Pb₁₇ oxide", "family": "optical oxide films and glasses", "design": {"base": "Ti", "second": "Pb", "second_percent": 17, "third": null, "third_percent": 0, "fourth": null, "fourth_percent": 0}, "nominal_atomic_percent": {"O": 64.66, "Pb": 6.01, "Ti": 29.33}, "method": "The learned potential PET-MAD-S 1.6 cooled 6 melts of about 99 atoms (starting temperature 2900 to 3500 K) at 65 to 77 K/ps, with its pressure corrected to DFT's, to 45% of their starting temperature, and then to 300 K in a few ps. r²SCAN+rVV10 then relaxed each glass's atoms and volume at 0 K. Springs kept the hot anions from pairing. So fast a quench leaves more disorder than a real glass has, and the composition may really crystallise or unmix. VASP then calculated the cells in r²SCAN+rVV10 at one k-point, without spin. A cell counts as relaxed if no force is over 0.15 eV/Å. A learned potential proposes how the ions follow a strain or a field, and directions in which it slides are pinned. That can leave one cell's modulus a fifth too high. The moduli are Voigt's averages, an upper bound. Neighbours are counted within 1.32 times the cation's usual distance to its three nearest anions, and their means are over the cations. The mean bond length averages each kind of bond's median. The formation energy is from the elements' crystals and molecules, whose runs had their own cutoff and k-meshes, with no correction. The electrons' responses are plain r²SCAN's. The spectrum is of independent electrons on a finer mesh, with the empty bands raised by HSE06's shift. Tauc's line is fitted where α is 30,000 to 200,000 per cm, and no gap is given where it ends well below the cells' lowest transitions. The index is at 633 nm, from ε∞ in a finite field, with that spectrum's dispersion.", "check_against_measurements": {"summary": "Against measurements on dense films and bulk glasses of oxides and oxynitrides, this method's mean error, and its root-mean-square error in a change, were: density 1% low and 5% (45 cases); Young's modulus 18% low and 21% (29 cases); index 1% high and 3% (34 cases); dielectric constant κ 3% low and 37% (76 cases); Tauc gap 13% low and 23% (31 cases, and 1 with no value). Over amorphous materials of all sorts, they were 1% high and 2% for 50 bond lengths, and 1% high and 13% for 53 coordination numbers. No formation energy or thermal conductivity was compared.", "properties": {"density": {"bar": "met", "least_change_taken_as_resolved": "12%"}, "Young's modulus": {"bar": "missed, with an error in a change of 21% (23% among films), against a bar of 11% and 64% for predicting no change", "least_change_taken_as_resolved": "26%"}, "refractive index": {"bar": "missed, with an error in a change of 4.1% among films, against a bar of 3.5% and 19% for predicting no change", "least_change_taken_as_resolved": "7%"}, "dielectric constant κ": {"bar": "missed, with an error in a change of 37% (45% among films), against a bar of 15% and 90% for predicting no change", "least_change_taken_as_resolved": "57%"}, "Tauc gap": {"bar": "missed, with an error in a change of 23%, against a bar of 9% and 39% for predicting no change", "least_change_taken_as_resolved": "26%"}, "mean bond length": {"bar": "missed, with an error in a change of 2.7% among films, against a bar of 2% and 22% for predicting no change", "least_change_taken_as_resolved": "4%"}, "mean coordination number": {"bar": "missed, with an error in a change of 13% (15% among films), against a bar of 10% and 69% for predicting no change", "least_change_taken_as_resolved": "17%"}}}, "density_g_per_cm3": {"mean": 4.896, "standard_error": 0.036, "cells": 6}, "youngs_modulus_gpa": {"mean": 94.395, "standard_error": 4.986, "cells": 6}, "refractive_index": {"mean": 2.41, "standard_error": 0.015, "cells": 4}, "static_dielectric_constant": {"mean": 29.67, "standard_error": 0.778, "cells": 4}, "tauc_gap_ev": {"mean": 3.823, "standard_error": 0.009, "cells": 4}, "mean_coordination": {"mean": 5.79, "standard_error": 0.062, "cells": 6}, "mean_bond_length_angstrom": {"mean": 2.078, "standard_error": 0.004, "cells": 6}, "formation_energy_ev_per_atom": {"mean": -3.072, "standard_error": 0.005, "cells": 6}, "reuss_lower_bound_on_youngs_modulus_gpa": 83.442, "neighbours": {"O": {"Pb": {"number": 0.669, "median_distance_angstrom": 2.626}, "Ti": {"number": 2.497, "median_distance_angstrom": 1.931}}, "Pb": {"O": {"number": 7.139, "median_distance_angstrom": 2.626}}, "Ti": {"O": {"number": 5.511, "median_distance_angstrom": 1.931}}}, "spectrum": {"note": "Near and below the gap it includes the defect states that so fast a quench leaves.", "photon_energy_ev": [2.8, 3.3, 3.8, 4.3, 4.8, 5.3, 5.8, 6.3, 6.8], "epsilon_2": [0.0, 0.0, 0.046, 0.946, 3.652, 6.301, 6.912, 6.67, 6.432]}, "notes_on_the_results": {"remarks": ["HSE06's highest filled and lowest empty levels at Γ, which may be a defect's, lie 3.65, 3.57, 3.67, 3.72 eV apart in the cells. It puts the six levels on each side of the gap 1.04 eV further apart, on average, than r²SCAN does.", "Tauc's line is fitted to the cells' mean r²SCAN spectrum of independent electrons, raised by that much, where α is 30,000 to 200,000 cm⁻¹. α first reaches 10,000 cm⁻¹ at 3.95 eV and 100,000 cm⁻¹ at 4.40 eV.", "The cells' own indices are 2.382, 2.418, 2.394, 2.448, and those cells' mean density is 4.922 g/cm³."]}, "run_times": ["melt and quench on the learned potential PET-MAD-S 1.6 (with VASP's single points, to correct its pressure), 6 runs (99 atoms): 4,082 to 7,144 s each on 4 vCPUs (AMD EPYC, Intel Xeon).", "r²SCAN+rVV10 relaxation in VASP, 6 runs (99 atoms): 541 to 7,651 s each on 16 vCPUs (AMD EPYC).", "r²SCAN response to a field in VASP, 4 runs (99 atoms): 2,038 to 3,002 s each on 16 vCPUs (AMD EPYC).", "r²SCAN response to a field in VASP (again, by damped steps, as the Born charges had missed their sum rule), 4 runs (99 atoms): 1,767 to 4,210 s each on 16 vCPUs (AMD EPYC, Intel Xeon).", "r²SCAN+rVV10 force constants in VASP, 4 runs (99 atoms): 1,128 to 1,535 s each on 16 vCPUs (AMD EPYC, Intel Xeon).", "r²SCAN+rVV10 elastic constants in VASP, 6 runs (99 atoms): 1,515 to 3,275 s each on 16 vCPUs (AMD EPYC, Intel Xeon).", "HSE06 levels in VASP, 4 runs (99 atoms): 213 to 638 s each on 16 vCPUs (AMD EPYC, Intel Xeon).", "r²SCAN optical spectrum in VASP, 4 runs (99 atoms): 622 to 1,016 s each on 16 vCPUs (AMD EPYC, Intel Xeon)."]}